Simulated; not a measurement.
{"formula": "Pd3Ag4", "space_group": "C2/m", "property": "orbital make-up of the electronic states", "method": {"name": "r²SCAN, with Löwdin's projections of the states", "program": "our DFT code", "known_error": "In our tests on 61 crystals, our DFT code and VASP agreed within 0.05 eV on a centre and 1 point on a share nine times in ten, but another choice of orbitals often changes a share by 10 to 60% of itself, and typically moves a centre by 0.1 eV, or by 0.3 for an early metal's d and 0.7 for a metal's p."}, "notes": ["Our DFT code projects the states on free atoms' orbitals, made orthogonal by Löwdin's method, and our own script averages over energy, so counts and shares are approximate.", "A shell's centre is the mean energy of the middle 80% of its filled states, over all its element's atoms, and its marks are the means around their 10% and 90% points. Its count includes its share of the bonds, so a formally empty shell has one too.", "Energies are from the Fermi level, and states are counted down to −12 eV. A shell may have gaps between its marks, so its centre is a mean and needn't be a level. Weight in a distant band can pull a mark far out, and the centre too.", "Densities of states are of both spins, and are converged to about 5%, except beside narrow peaks and in dips. Those at the Fermi level are averaged over about 0.1 eV, so beside a steep edge they take in its tail.", "The rest of the states lies in shells that aren't named, such as most elements' outer s, or in no orbital, as between the atoms. Most metals' empty p shells aren't projected on, so their neighbours' counts and shares take in part of that weight."], "structure": {"cell": {"a": 13.599, "b": 2.766, "c": 6.925, "beta": 117.13}, "sites": [["Pd", "2a", 0, 0, 0], ["Pd", "4i", 0.2217, 0, 0.1451], ["Ag", "4i", 0.0791, 0, 0.7067], ["Ag", "4i", 0.3621, 0, 0.6023]], "relaxed_in": "r²SCAN", "starting_structure": "a calculated one from the Alexandria database"}, "values": {"filled_shells": {"Pd 4d": {"electrons_per_atom": 9.5, "centre_eV": -2.07, "lower_mark_eV": -4.4, "upper_mark_eV": -0.7}, "Ag 4d": {"electrons_per_atom": 9.9, "centre_eV": -4.42, "lower_mark_eV": -5.7, "upper_mark_eV": -2.6}}, "states_at_the_fermi_level_per_eV_per_atom": 0.44, "mean_states_per_eV_per_atom_in_ranges_from_the_fermi_level": {"−1.5 to 0 eV": 1.26, "−0.3 to 0 eV": 0.48, "0 to 0.3 eV": 0.35, "0 to 1.5 eV": 0.28}, "shares_at_the_fermi_level_percent": {"Pd 4d": 60, "Ag 4d": 7, "the rest": 33}, "states_at_the_fermi_level_per_eV_per_atom_of_its_element": {"Pd 4d": 0.61, "Ag 4d": 0.051}}, "ground_state": {"method": "r²SCAN", "program": "our DFT code", "energy_above_hull_meV_per_atom": 88, "magnetic_order": "none"}, "notes_on_the_results": {"notes": ["Within 1.5 eV of the Fermi level the density of states, per eV and atom and averaged over about 0.1 eV, is highest (2.04) at −0.80 eV. Within 1.5 eV of the Fermi level it is lowest (0.25) at +1.30 eV.", "The remaining notes are on the crystal's structure and ground state.", "Another structure of this formula, one from Alexandria in space group Immm, lies 82 meV per atom below the crystal."]}, "run_times": {"this_property": ["Our DFT code, r²SCAN single point with density of states (7 atoms, 1,014 k-points, 6,336-point k-mesh for the density of states): 1.9 min on 16 vCPUs (Intel Xeon)."]}}